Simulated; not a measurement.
{"formula": "BiCuPdS3", "space_group": "P2_12_12_1", "property": "surface energy and band edges", "of": {"face": "(0 1 0)", "termination": "BiCuPdS3, with BiCuPdS3 at 1.92 Å beneath it as cut", "pattern": "2 of 2 that end so"}, "method": {"name": "r²SCAN on a slab, with HSE06 for the band edges that are marked so", "program": "dft", "known_error": "In our tests on ten faces, ionisation energies were on average 0.4 eV off in HSE06 and 0.8 in r²SCAN, and up to 1.1 and 1.7 too low (MgO), and seven faces' affinities 0.3 and 0.4 eV off on average, and up to 0.9 and 1.2; the surface energy is untested."}, "notes": ["The band edges are the crystal's own, and leave out the face's states in the gap.", "The cut breaks 3.1 Bi–S (2.66 Å), 3.1 Cu–S (2.28 Å) and 3.1 Pd–S (2.34 Å) bonds per nm², besides 3.1 Bi–Pd (3.28 Å) contacts, for the two new faces together.", "The slab is bare and stoichiometric. A learned potential (PET-OMat) chose its cut and starting positions, from which r²SCAN relaxed it, with its middle held. A reconstruction may have been missed.", "The remaining notes are on the crystal's structure and ground state.", "r²SCAN puts Cu's and Ag's filled d levels too high, so such a compound's gap is typically 0.6 to 1.1 eV too narrow, and can close."], "caution": "The crystal's structure or ground state is in some doubt; see the notes after the results.", "structure": {"cell": {"a": 4.981, "b": 7.69, "c": 12.779}, "sites": [["Bi", "4a", 0.0724, 0.1201, 0.128], ["Cu", "4a", 0.0239, 0.1192, 0.4371], ["Pd", "4a", 0.0046, 0.6311, 0.7507], ["S", "4a", 0.2279, 0.6342, 0.9148], ["S", "4a", 0.2292, 0.1261, 0.9114], ["S", "4a", 0.2433, 0.3801, 0.7039]], "relaxed_in": "r²SCAN", "starting_structure": "a calculated one from the Open Quantum Materials Database", "slab": {"atoms": 72, "thickness_A": 23.1, "surface_cell": {"a": 4.98, "b": 12.78, "gamma": 90.0}}}, "values": {"surface_energy_J_per_m2": 0.66, "ionisation_energy_eV": 5.35, "electron_affinity_eV": 4.69, "ionisation_energy_hse06_eV": 5.79, "electron_affinity_hse06_eV": 4.46, "gap_at_face_eV": 0.43, "empty_surface_states_below_conduction_bottom_eV": 0.23, "tensile_surface_stress_averaged_over_directions_N_per_m": 0.9, "outer_atoms_move_out_from_slab_middle_A": {"S": 0.1, "Pd": -0.18, "Bi": -0.28, "Cu": -0.48}}, "ground_state": {"method": "r²SCAN", "program": "dft", "energy_above_hull_meV_per_atom": 0, "magnetic_order": "none"}, "notes_on_the_results": {"notes": ["The values leave out spin–orbit coupling, which takes the crystal's gap from 0.66 to 0.58 eV, and can move both band edges.", "Another cut of this face gives 0.66 J/m².", "The remaining notes are on the crystal's structure and ground state.", "The ground state's band edges weren't searched for again with spin–orbit coupling, so its gap with that may be too wide."]}, "run_times": {"this_property": ["The learned potential PET-OMat, first guess at the structure, which DFT may not use (24 atoms): 8 s on 4 vCPUs (Intel Xeon).", "The learned potential PET-OMat, screening and relaxations of candidate slabs, 4 runs: from 60 s (at most 128 atoms, 1 face) to 8.4 min (at most 128 atoms, 15 faces) on 16 vCPUs (AMD EPYC), summing to 14 min.", "r²SCAN relaxation in a fixed cell (24 atoms, 15 k-points, cell with vacuum, 5 steps): 47 s on 4 vCPUs (AMD EPYC 9R45).", "r²SCAN relaxation in a fixed cell, 9 runs (cell with vacuum): from 34 s (48 atoms, 15 k-points, 5 steps) to 10 min (120 atoms, 6 k-points, 5 steps) on 16 vCPUs, summing to 21 min.", "r²SCAN single point, 3 runs (24 atoms): from 36 s (24 k-points, cell with vacuum) to 66 s (72 k-points) on 4 vCPUs, summing to 2.5 min.", "r²SCAN single point, 15 runs: from 14 s (48 atoms, 8 k-points, cell with vacuum) to 4.7 min (120 atoms, 12 k-points, cell with vacuum) on 16 vCPUs, summing to 19 min.", "r²SCAN single point with band energies, 5 runs (cell with vacuum): from 52 s (48 atoms, 24 k-points, bands at 22 k-points) to 5.2 min (120 atoms, 12 k-points, bands at 14 k-points) on 16 vCPUs (AMD EPYC), summing to 15 min.", "r²SCAN single point with band energies, 2 runs (24 atoms, bands at 1 k-point): 23 s (54 k-points) and 24 s (48 k-points) on 4 vCPUs (AMD EPYC).", "HSE06 single point with band energies (24 atoms, 54 k-points, bands at 3 k-points): 96 s on 32 vCPUs (Intel Xeon).", "HSE06 single point, 5 runs (cell with vacuum): from 2.4 min (24 atoms, 12 k-points) to 17 min (72 atoms, 6 k-points) on 16 vCPUs, summing to 45 min.", "Together these used 31 vCPU-hours.", "These runs were for 5 cuts of its faces together."]}}